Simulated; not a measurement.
{"formula": "HfIrGe", "space_group": "Pnma", "property": "optical response and colour of a metal", "method": {"name": "r²SCAN", "program": "dft", "known_error": "In our tests on 21 metals, its reflectance near 633 nm missed the measured one by 4 percentage points in the median, but by 19 to 28 in copper, TiN and AuAl₂, and in an earlier test by 38 in VN."}, "notes": ["The spectrum is that of independent particles, without local fields or spin–orbit coupling. The free electrons' damping isn't calculated, but taken as 0.1 eV. The transitions between bands are smeared by 0.1 eV, and their lifetimes, which would smooth peaks and dips, are left out.", "A reflectance is a flat surface's at normal incidence, and the colour is that of its mirror reflection in daylight. They and ε are means over polarisations. The film is free-standing and has that mean ε, and the sunlight is AM1.5G. The sphere is far smaller than the wavelength, and a value for a range is a mean over photon energy.", "The lowest plasmon is taken as the first energy at which ε₁ rises through zero with an ε₂ under 2, or under 5 if that zero is sharp. The strongest peak of energy loss can lie far higher. Over 8 eV ε₁ often grazes zero, so the plasmon can be many eV wide, and another zero could have counted. Its energy hasn't been tested against measurement."], "structure": {"cell": {"a": 6.512, "b": 4.022, "c": 7.528}, "sites": [["Hf", "4c", 0.0219, 0.25, 0.1862], ["Ir", "4c", 0.1539, 0.25, 0.5649], ["Ge", "4c", 0.2687, 0.25, 0.8814]], "relaxed_in": "r²SCAN", "starting_structure": "a calculated one from the Materials Project"}, "values": {"unscreened_plasma_energy_of_free_electrons_eV": 2.83, "least_unscreened_plasma_energy_over_polarisations_eV": 2.6, "polarisation_of_plasmon_and_onset": "along c", "lowest_plasmon_eV": 21.66, "interband_onset_eV": null, "reflectance_percent": {"450 nm": 45, "550 nm": 50, "633 nm": 51, "650 nm": 51}, "permittivity_at_633_nm": {"ε1": 10, "ε2": 22}, "interband_ε2": {"0.5 eV": 27, "0.75 eV": 12, "1 eV": 11, "1.25 eV": 21, "1.5 eV": 26, "2 eV": 22, "3 eV": 16, "5 eV": 11}, "colour_CIELAB": {"L*": 76, "a*": 1, "b*": 5, "C*": 5}, "sunlight_absorbed_by_an_opaque_piece_percent": 51, "daylight_through_a_10_nm_film_percent": 23, "width_of_hyperbolic_range_eV": 0.0, "absorption_of_a_small_sphere_in_water_um2_per_um3": {"400 to 700 nm": 11, "700 to 1350 nm": 3.5}, "mean_interband_ε2_from_800_to_2500_nm": 18}, "ground_state": {"method": "r²SCAN", "program": "dft", "energy_above_hull_meV_per_atom": 0, "magnetic_order": "none"}, "notes_on_the_results": {"notes": ["The free electrons' plasma energy is 2.83 eV (2.6 along a, 2.6 along b and 3.2 along c). The plasmon is given for light polarised along c, where the crystal conducts best. That polarisation's ε₁ first rises through zero at 0.86 eV, but with an ε₂ of 12 that is too damped to count as a plasmon. The lowest zero that is sharp, or has little loss, is the plasmon at 21.66 eV.", "Up to 8 eV, the mean ε₂ of the transitions between bands has a local peak of 27 at 1.4 eV. For light polarised along c, the ε₂ of the transitions between bands is already over 1 at 0.3 eV, the lowest energy that is looked at, so no onset is given. A clear window, in which it stays under 1 just above the plasmon, is looked for only where the plasmon lies under 5 eV.", "At 633 nm, depending on the polarisation, it reflects 56% along a, 50% along b and 48% along c, a contrast of 8 points.", "The absorption of a small sphere of it in water has no strong, clear peak between 0.5 and 5 eV, but rises to 39 μm² per μm³ by 5 eV. The sphere's plasmon needs ε₁ near −3.5 and a small ε₂.", "From 2.09 eV to 2.43 eV, ε₁ is negative for one polarisation and positive for another, and that is the widest of several such stretches. But to count as hyperbolic it has to be larger in size than ε₂ in both, and no such range is 0.05 eV wide. Within that stretch it comes nearest at 2.20 eV, where ε is −2.2 + 19i along a, 4.9 + 18i along b and 14 + 21i along c.", "The remaining notes are on the crystal's structure and ground state.", "An estimate puts this formula's other structure higher. It rests on a stored DFT result in the DFT code's r²SCAN."]}, "run_times": {"this_property": ["r²SCAN single point with independent-particle optics (12 atoms, 320 k-points, 99 empty bands): 34 min on 4 vCPUs (AMD EPYC)."]}}